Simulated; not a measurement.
{"formula": "CsF", "space_group": "Fm-3m", "property": "relaxed structure and ground state", "method": {"name": "MS2", "program": "VASP 6.6.1", "in_general": "The crystal is relaxed with density functional theory in VASP, a plane-wave PAW code, using MS2, a meta-GGA functional, with spin. DFT starts from a learned potential's guess (PET-MAD or PET-OMat) where that lies near the starting structure, and from the starting structure too where the guess goes far. A few collinear magnetic orders are tried wherever a moment survives, and the relaxation keeps the starting symmetry unless such an order lowers it. All this is at 0 K, for perfectly ordered crystals, without zero-point energy, spin–orbit coupling, a Hubbard U or long-range dispersion forces. VASP gives the energies, forces and stresses, and our own optimiser moves the atoms and the cell, with the stress corrected for the finite cutoff. In our tests, runs on one structure settled in states up to 0.17 eV per atom apart, and volumes were up to 8% too small."}, "structure": {"cell": {"a": 6.02}, "sites": [["Cs", "4a", 0, 0, 0], ["F", "4b", 0.5, 0.5, 0.5]], "relaxed_in": "MS2", "starting_structure": "a measured one from the Crystallography Open Database", "before_relaxation": {"space_group": "Fm-3m", "cell": {"a": 6.008}, "sites": [["Cs", "4a", 0, 0, 0], ["F", "4b", 0.5, 0.5, 0.5]]}}, "values": {"volume_Å3_per_atom": 27.27, "density_g_per_cm3": 4.62, "formation_energy_eV_per_atom": -2.632, "band_gap_eV": 5.92, "least_direct_gap_eV": 6.05, "magnetic_order": "none"}, "measured": ["Measured at an unlisted temperature: a = 6.008 Å (Wyckoff, Crystal Structures, volume 1, 1963; COD 9008621). The relaxed volume is 0.6% larger."], "notes_on_the_results": {"notes": ["Relaxed CsF: space group Fm-3m, 2 atoms in the primitive cell, 27.27 Å³ per atom, 4.62 g/cm³", "Neighbours: Cs has 6 F at 3.01 Å [CsF₆ octahedron]. F has 6 Cs at 3.01 Å.", "Formation energy: −2.632 eV per atom, from bcc Cs (space group Im-3m) and F₂ molecules.", "Magnetism: no moments survive from a start with parallel spins.", "Band gap (MS2): 5.92 eV, indirect, from X to Γ. The least direct gap is 6.05 eV, at X."]}, "run_times": {"this_calculation": ["VASP, MS2 single point, 2 runs (2 atoms): 18 s (7×7×7 k-mesh) and 24 s (5×5×5 k-mesh, spin-polarised, light settings) on 4 vCPUs (AMD EPYC).", "The learned potential PET-OMat, finite-difference Hessian to precondition DFT's relaxation (2 atoms): 9 s on 4 vCPUs (AMD EPYC).", "VASP, MS2 relaxation (2 atoms, 5×5×5 k-mesh, 3 steps): 40 s on 4 vCPUs (AMD EPYC).", "VASP, MS2 single point with band energies (2 atoms, 6×6×6 k-mesh, bands at 52 k-points): 45 s on 4 vCPUs (AMD EPYC).", "Together these used 9.1 vCPU-minutes."]}}